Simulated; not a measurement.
{"film": "Ni2Si", "face": "δ-Ni₂Si(100)", "precursor": "NiCp(NO)", "co_reactants": ["SiH4", "H2"], "abbreviations": {"CpH": "cyclopentadiene, C5H6", "Cp": "cyclopentadienyl, C5H5"}, "about": "A calculated cycle of thermal atomic layer deposition (ALD), in growth on one face of the film itself, so it says nothing of nucleation on another material. Its values are calculated, and use a measurement only where they say so. The precursor and the process may never have been tried, and volatility wasn't calculated. * marks an adsorbed species, (g) a gas and (s) a solid. Formulas show which atoms are joined, and no multiple bonds.", "caveat": "In rev-vdW-DF2's tests of this slab with Cl, CO and an adatom, a finer k-mesh than the energies' moved an energy of adsorption by up to 0.007 eV (0.5%), a wider cell (where the site was the same) by 0.009 eV (0.7%), and more held layers by 0.07 eV (5.0%), where the percentages are of those energies' mean size. The film is taken to be this form of the crystal, though it may grow in another, or be amorphous.", "series": ["Thermal ALD on δ-Ni₂Si(100) with SiH4 and then H2, in which the metal's precursor changes", "Thermal ALD on δ-Ni₂Si(100) from NiCp(NO), in which the co-reactant changes", "Thermal ALD from NiCp(NO) and SiH4 and then H2, in which the film or its face changes"], "conditions": "NiCp(NO) at 10 Pa for 2 s, then SiH4 at 100 Pa for 10 s, then H2 at 100 Pa for 10 s, each followed by 5 s in vacuum.", "method": {"slab": "The slab was cut from the crystal at rev-vdW-DF2's lattice (a = 5.016, b = 3.715, c = 7.040 Å), and is 6.9 Å thick, with its lowest 44% of atoms held and Ni outermost. In rev-vdW-DF2 it had the lowest surface energy, by only 1 to 3%, of 57 endings of 9 low-index faces that aren't polar, each in its smallest cell, at chemical potentials midway between those of the film's equilibria with its two neighbouring solids.", "dft": "Plane-wave PAW DFT in our DFT code. Each adsorbed fragment and each step was calculated alone on a slab about 11 to 14 Å wide. Learned potentials proposed poses and paths, and rev-vdW-DF2 gave the structures and the adsorbates' harmonic vibrations. r²SCAN+rVV10, optB88-vdW and RPBE are single points on those. optB88-vdW is close kin to rev-vdW-DF2, so their agreement shows little. RPBE has no dispersion, and can leave a molecule unbound on those structures, which acts as a false barrier to its landing, so its kinetics means little for bulky precursors.", "network": "The steps were listed by rule: the loss of each ligand, the scissions of small fragments, chosen transfers of H and of ligands, and the ways to volatile products. A step outside that list may be faster. A metal complex or silane that any of our cycles doses is taken only in the pose in which it lands, even where a step makes it on the face. Some have a form that is lower by 0.2 to about 2 eV, so such a step can be far too slow. A larger ligand breaks down only by the one or two routes that a rough search with the learned potential PET-MAD found easiest, and takes H in one order. That choice matters: for one Ru precursor, adding other cycles' carbon fragments cut the growth 7 to 600 times, and the precursor's own deposition thousands of times.", "rates": "Harmonic transition-state theory, on the adsorbates' own modes less a saddle's lowest, with those under 50 cm⁻¹ raised to that, and ideal gases with their full entropy. There's no tunnelling, and equivalent paths count once. Diffusion and a molecule's landing in its adsorbed state are assumed to have no barrier. An atom joins or leaves a solid, with no barrier, as a bare adatom. On a flat face a lone one usually lies well above the solid, so the last ligand may leave more easily at a real step or island. A metal atom can also do so with one of the face's O, as at a kink, and in a further run with one halogen. Either can give etching, which may or may not be real. Where DFT's layers of a compound film's own elements, or of Al or Zn, gather into islands, atoms also pass straight between those and the solids, which can speed etching as well as growth, though a step's values are a lone adatom's. Other atoms first have to leave theirs.", "simulation": "Our own mean-field rate equations, with 15 sites a nm² and nothing fitted to measurements, ran from the clean face for up to 100 cycles. Residues can go on building up for thousands, so even a growth that isn't marked as still changing may later fall, or stop. By-products never return, one with a metal, Si or B but no C or H leaves no faster than its vapour pressure in that functional allows (where it isn't also a reactant, and the calculated solids and 100 Pa of O2 can make it up; RPBE's is often many powers of ten above the others', and can give false etching), and the face keeps its structure. In a cycle, residues stay on top and block the face, and a solid that their chemical potentials favour is only noted. The precursor was also run by itself, on the steps that all its cycles on this face share, and once more with its metal's carbides, nitrides, oxides and phosphides free to grow and one atomic layer of the film within reach. Any carbon of its own can also become graphite, with no barrier, in a third such run, and in no other. In those three its own O, and its N except on a nitride, are crowded as its other fragments are. No other solid has a surface of its own, so the model can miss the growth of an oxide that ends a real window. The cycles ended sooner only where they repeated exactly, or were very slow to integrate. Any others are marked as still changing if their deposit varied by over 5% plus 0.005 atoms a nm² in the last 30, unless they swing. A swing's mean can depend on the time steps. The metal and each calculated compound of the film's two elements can grow, with no barrier to nucleation or to mixing, though a bare metal atom reaches a compound only through its pure solid, and one atomic layer of the earlier film can react in each cycle, or in the whole of a reactant's run by itself. Many windows rest on that depth. Si or B that nothing takes up stays adsorbed, so its dose limits itself by assumption. Bare foreign adatoms that are under 1e-20 a site name no solid, unless the face also holds islands of them, or bare carbon chains.", "crowding": "A fragment's binding weakens as in DFT's layers of it, or of one with the same two or more atoms other than H, and steeply beyond the densest, which a small cell can make too sharp for a large ligand. Any other, and NH3, is raised by the layer's spreading pressure times its van der Waals footprint, and if it's volatile by at most its binding. Any attraction in DFT's layers is left out, unless single atoms gather into islands. A gas with a calculated vapour pressure counts as volatile above 1e-4 Pa, a sharp switch that can itself start or stop the growth. Only this cycle's own layers lend their curves, so another cycle on this face may crowd the same fragment differently. A molecule that may lie on top of the layer takes almost no room, so one that evaporates slowly can pile up past a layer. A metal complex's saddle is raised as its reactants are, and any other by the mean of its two sides. There are no hydrogen bonds between unlike species, so NH3 and H2O are hindered too much. In 5678 of our rev-vdW-DF2 calculations of a fragment or a saddle in a layer of another, made after this rule was chosen, the mean rise was 0.52 eV, and 0.80 eV by this rule, whose mean error was 0.50 eV (77% of the rises' mean size). 40% of those layers were of O, CO, Cl or F, and 75% on pure metals. A full layer can jam, since a step's products need their whole size in it, which can give a false lack of growth. Growth can be very sensitive to those sizes: making one residue 7% smaller cut one cycle's a hundredfold, and giving fragments that differ only in H their own sizes, in place of one, moved some onsets by over 200 K, in several functionals alike. The model also assumes that H crowds only H, that bare metal atoms crowd only each other, that a co-reactant's own O, N, halogen, Si, B, Al or Zn species crowd only each other (but for O beside a halide or oxide precursor), and that all the rest crowd each other. In DFT's layers those groups do crowd each other. The assumption stands in for a real layer's defects and for reactions on top of it, so the groups' amounts can add up to more than a real face holds. One further run has a single group. Where a layer was calculated in two cells, and its lone fragment binds more strongly in the wider one than in the narrower, that gain counts as part of the crowding here, also for the fragments that take its curve, and so isn't in the printed steps."}, "checks_against_measurements": ["This model missed our pass mark against published processes (70% of each outcome right, and temperatures within 50 K, better than guessing their median and 75% in order). So did an earlier version, whose cases guided its changes. It ran at its own doses, on flat faces, and is fitted to no case, but wasn't built blind to any. Growth counted, self-limited or not, at any temperature that the paper tried, unless one foreign solid stayed favoured. The figures are rev-vdW-DF2's. Its new cases are too few for a pass. Of 6 processes that grew the metal, it grew it in 3, but all of those are just old cases with one more dose. In 6 that grew an oxide or a nitride, it grew no metal, but nothing else either. For 7 precursors, its temperatures of decomposition were a mean 219 K from the published ones (42% of the absolute temperature; +162 K with its sign), or 120 K (23%; +40 K) if their carbon can become graphite, against 85 K for guessing their median. Many of the published ones are only upper bounds, and one is disputed. On the old cases, which are no test of the changes, it grew the metal in 19 of the 24 that did (RPBE in 4, and rev-vdW-DF2 in 2 if every adsorbate crowds every other), and wrongly in 3 of the 11 that didn't. It was off by 78 K (16%; +58 K) in 18 lowest reported temperatures of growth, against 47 K for guessing, and by 267 K (50%; +255 K) in 8 of decomposition, or 126 K (24%; +37 K) with graphite, against 86 K. Temperatures outside 50 to 650 °C count as those ends, and without graphite 9 of the 15 precursors didn't decompose below 650 °C. Most of the processes that grew the metal burn the ligands of Ru, Rh or Ir, and none confirms the model's growth from a chloride, or of a silicide or an aluminide.", "Against the tabulated enthalpies of 26 whole reactions of 12 precursors (halides, carbonyls and RuO₄), for each molecule of precursor, the mean absolute error was 1.57 eV (47% of the mean size) in rev-vdW-DF2, 1.59 (47%) in r²SCAN+rVV10, 1.94 (57%) in optB88-vdW and 1.76 (52%) in RPBE. Every one was too far uphill in every method, so the methods' spread doesn't show this error. VASP repeated three of them in all but RPBE, and was a further 0.05 to 0.36 eV uphill (2% to 13% of the error). In rev-vdW-DF2, 93 differences between them of over 0.3 eV (5.1 on average) were 15% off, and 95% had the right sign. So rev-vdW-DF2 missed our pass mark (0.5 eV and 15%). For 3 that burn two precursors' ligands, the mean absolute error was 5.53 eV (8.9% of the mean size) in rev-vdW-DF2, 4.46 (7.1%) in r²SCAN+rVV10, 5.67 (9.1%) in optB88-vdW and 4.88 (7.8%) in RPBE. So rev-vdW-DF2 missed our pass mark (the same).", "Against 15 barriers of small molecules on Ru, Rh, Ir and NiAl, derived from measurements (three are those of functionals that match molecular beams, one of them RPBE), the mean absolute error was 0.41 eV (46% of the mean size) in rev-vdW-DF2, 0.50 (55%) in r²SCAN+rVV10, 0.35 (39%) in optB88-vdW and 0.16 (18%) in RPBE. On average rev-vdW-DF2 put the 7 from the gas 0.56 eV (77%) too low, the 5 splittings on the surface 0.29 eV (31%) too low and the 3 recombinations 0.28 eV (22%) too high. In rev-vdW-DF2, 29 differences between them of over 0.2 eV (0.87 on average) were 58% off, and 86% had the right sign. So rev-vdW-DF2 missed our pass mark (0.2 eV and 25%, with differences under 50% off and 85% right in sign). RPBE met it. Trends between faces are barely tested. No measured case had a halogen, a precursor or a large ligand, or was on Mo or a silicide.", "Against 9 binding energies of H, O and small molecules on Ru, Rh and Ir, derived from measurements, the mean absolute error was 0.33 eV (29% of the mean size) in rev-vdW-DF2, 0.49 (43%) in r²SCAN+rVV10, 0.33 (29%) in optB88-vdW and 0.29 (25%) in RPBE. In rev-vdW-DF2, all of them were too strong. RPBE's error is mostly that of NH₃ and two alkanes, which it binds too weakly or not at all. In rev-vdW-DF2, 7 differences between them of over 0.2 eV (0.61 on average) were 25% off, and 100% had the right sign. So rev-vdW-DF2 missed our pass mark (0.2 eV and 25%, with differences under 50% off and 85% right in sign). Trends between faces are barely tested. No measured case had a halogen, a precursor or a large ligand, or was on Mo or a compound."], "this_network": {"fragments": 76, "steps": {"with a saddle": 106, "with no saddle on their lowest proposed path": 1}, "layers": 22}, "how_steps_are_given": "Each functional's list is the reaction energy and the barrier (electronic, in eV), and log10 of the rate constant per second at 200, 300 and 400 °C. All are for the bare face, and count from reactants that lie apart, so crowding changes them. A rate is the constant times each reactant's coverage, and a landing's is for one site at its dose's pressure. The bonds and the prefactor are rev-vdW-DF2's, and the prefactor goes with the electronic barrier at 300 °C. The lists of fastest steps rank only scissions, chosen transfers and desorption, and not additions or most other reverse steps, which may be faster.", "cycle": {"simulation": "rev-vdW-DF2's at 225 °C", "outcome": "self-limited growth, off the film's composition", "its last cycle's balance for each Ni atom, to two figures, without traces but with side reactions, which an endless supply of gas can make huge": "NiCp(NO)(g) + 2 SiH4(g) → NiSi2(s) + CpH(g) + 3.5 H2(g) + NO(g)", "route": "One closed route along that cycle's net flows, for one unit of NiSi2. Others run beside it, so its net reaction needn't be the balance. On balance this route takes up no H2.", "net": {"reaction": "NiCp(NO)(g) + 2 SiH4(g) → NiSi2(s) + CpH(g) + 7/2 H2(g) + NO(g)", "electronic energy, and free energy at 200, 300 and 400 °C with each gas at 1 bar, in eV": {"rev-vdW-DF2": [-0.41, -1.89, -2.18, -2.48], "r²SCAN+rVV10": [-0.6, -2.08, -2.37, -2.67], "optB88-vdW": [-0.17, -1.65, -1.94, -2.23], "RPBE": [0.04, -1.44, -1.73, -2.02]}, "agreement": "The functionals agree on the sign at 300 °C, where they differ by up to 0.64 eV, or 31% of its mean size.", "by_other_methods": {"about": "Enthalpy at 298 K, partly from measurement. The gases and the solid's free atoms are in each method, in Gaussians, with rev-vdW-DF2's vibrations. The atoms condense by their elements' measured enthalpies of sublimation (CRC Handbook, 2000), and a compound forms from its elements in rev-vdW-DF2. It has no spin–orbit coupling, whose lowering of a heavy atom would put deposition further downhill. No rate or simulation uses it. Against the tabulated enthalpies of 12 reductions of gaseous halides and oxides by H₂, the mean absolute error was 0.46 eV (20% of the mean size) in ωB97M-V, 0.55 (23%) in ωB97M(2) and 0.35 (15%) in CCSD(T). So ωB97M-V missed our pass mark (0.5 eV and 15%). On the 26 reactions by which the slabs' methods were checked, the mean absolute error was 0.72 eV (21% of the mean size) in ωB97M-V, 0.85 (25%) in ωB97M(2) and 0.32 (9.4%) in CCSD(T). On the 3 that burn ligands, the mean absolute error was 1.68 eV (2.7% of the mean size) in ωB97M-V, 1.68 (2.7%) in ωB97M(2) and 0.32 (2.1%) in CCSD(T) (on the 1 that gave a value). No scored case had Rh or Ir. The double hybrid ωB97M(2) can break down on Ni and Co complexes: it gives 4.0 eV for Ni(CO)4 → Ni + 4 CO, over twice CCSD(T)'s 1.9. No scored case had Co.", "enthalpy_at_25_°C_eV": {"CCSD(T)": -0.8, "ωB97M-V": -1.92, "ωB97M(2)": -0.15}}}, "doses": [{"dose": "NiCp(NO)", "sum": "NiCp(NO)(g) + 2 Si* → NiSi2(s) + 2/3 CpH(g) + 1/3 cyclo[CCCHCHCH]* + NO(g)", "steps": [{"step": "NiCp(NO)(g) → NiCp(NO)*", "rev-vdW-DF2": [-2.93, 0.0, 3.8, 3.8, 3.7], "r²SCAN+rVV10": [-3.27, 0.0, 3.8, 3.8, 3.7], "optB88-vdW": [-2.87, 0.0, 3.8, 3.8, 3.7], "RPBE": [-1.34, 0.0, 3.8, 3.8, 3.7]}, {"step": "NiCp(NO)* → Ni(cyclo[CCHCHCHCH])(NO)* + H*", "times": "1/3", "rev-vdW-DF2": [0.84, 1.07, 4.0, 5.7, 6.9], "r²SCAN+rVV10": [0.9, 1.05, 4.2, 5.9, 7.1], "optB88-vdW": [0.91, 1.21, 2.6, 4.5, 5.9], "RPBE": [0.86, 1.22, 2.5, 4.4, 5.8], "bonds_at_the_saddle": "C–H 1.90 Å", "log10_prefactor": 15.1}, {"step": "Ni(cyclo[CCHCHCHCH])(NO)* → Ni(NO)* + cyclo[CCHCHCHCH]*", "times": "1/3", "rev-vdW-DF2": [0.06, 0.6, 6.7, 7.8, 8.6], "r²SCAN+rVV10": [-0.05, 0.57, 7.1, 8.1, 8.8], "optB88-vdW": [0.09, 0.65, 6.2, 7.4, 8.2], "RPBE": [-0.16, 0.57, 7.0, 8.0, 8.8], "bonds_at_the_saddle": "Ni–C 2.66 Å", "log10_prefactor": 13.1}, {"step": "cyclo[CCHCHCHCH]* → cyclo[CCCHCHCH]* + H*", "times": "1/3", "rev-vdW-DF2": [0.2, 0.76, 6.9, 8.1, 8.9], "r²SCAN+rVV10": [0.19, 0.83, 6.1, 7.4, 8.3], "optB88-vdW": [0.21, 0.79, 6.6, 7.8, 8.7], "RPBE": [0.29, 0.81, 6.4, 7.7, 8.5], "bonds_at_the_saddle": "C–H 1.85 Å", "log10_prefactor": 14.8}, {"step": "NiCp(NO)* + H* → Ni(NO)* + CpH*", "times": "2/3", "note": "Its top is the highest of several saddles.", "rev-vdW-DF2": [-0.12, 0.57, 6.6, 7.6, 8.4], "r²SCAN+rVV10": [-0.08, 0.57, 6.6, 7.6, 8.4], "optB88-vdW": [-0.18, 0.62, 6.1, 7.3, 8.1], "RPBE": [-0.39, 0.61, 6.2, 7.4, 8.1], "bonds_at_the_saddle": "Ni–C 2.02 Å, C–H 1.46 Å", "log10_prefactor": 12.7}, {"step": "CpH* → CpH(g)", "times": "2/3", "rev-vdW-DF2": [2.15, 2.15, -4.3, -0.4, 2.2], "r²SCAN+rVV10": [2.41, 2.41, -7.1, -2.7, 0.3], "optB88-vdW": [2.06, 2.06, -3.3, 0.3, 2.9], "RPBE": [0.99, 0.99, 8.1, 9.8, 10.9], "log10_prefactor": 18.5}, {"step": "Ni(NO)* → Ni* + NO*", "rev-vdW-DF2": [0.09, 0.39, 7.7, 8.4, 8.9], "r²SCAN+rVV10": [0.12, 0.4, 7.7, 8.4, 8.9], "optB88-vdW": [0.09, 0.37, 8.0, 8.7, 9.1], "RPBE": [0.08, 0.5, 6.5, 7.4, 8.1], "bonds_at_the_saddle": "Ni–O 2.51 Å", "log10_prefactor": 11.9}, {"step": "NO* → NO(g)", "rev-vdW-DF2": [2.17, 2.17, -6.6, -2.7, 0.0], "r²SCAN+rVV10": [2.19, 2.19, -6.8, -2.9, -0.2], "optB88-vdW": [2.08, 2.08, -5.6, -1.9, 0.7], "RPBE": [1.77, 1.77, -2.3, 0.8, 3.0], "log10_prefactor": 16.4}, {"step": "Ni* → Ni(s)", "reaction_energy_eV": {"rev-vdW-DF2": -0.06, "r²SCAN+rVV10": -0.2, "optB88-vdW": -0.02, "RPBE": 0.08}}, {"step": "1/2 Ni(s) + Si* → 1/2 NiSi2(s)", "times": "2", "reaction_energy_eV": {"rev-vdW-DF2": -0.05, "r²SCAN+rVV10": -0.16, "optB88-vdW": -0.03, "RPBE": 0.04}}]}, {"dose": "SiH4", "sum": "1/3 cyclo[CCCHCHCH]* + 2 SiH4(g) → 1/3 CpH(g) + 7/2 H2(g) + 2 Si*", "steps": [{"step": "SiH4(g) → SiH4*", "times": "2", "rev-vdW-DF2": [-1.7, 0.0, 5.2, 5.1, 5.1], "r²SCAN+rVV10": [-2.01, 0.0, 5.2, 5.1, 5.1], "optB88-vdW": [-1.55, 0.0, 5.2, 5.1, 5.1], "RPBE": [-1.1, 0.0, 5.2, 5.1, 5.1]}, {"step": "SiH4* → SiH3* + H*", "times": "2", "rev-vdW-DF2": [-0.44, 0.1, 12.1, 12.2, 12.3], "r²SCAN+rVV10": [-0.53, 0.15, 11.6, 11.8, 12.0], "optB88-vdW": [-0.3, 0.09, 12.2, 12.3, 12.4], "RPBE": [-0.38, 0.02, 13.0, 13.0, 13.0], "bonds_at_the_saddle": "Si–H 2.10 Å", "log10_prefactor": 13.1}, {"step": "SiH3* → SiH2* + H*", "times": "2", "rev-vdW-DF2": [0.37, 0.37, 9.9, 10.5, 11.0], "r²SCAN+rVV10": [0.43, 0.43, 9.4, 10.1, 10.7], "optB88-vdW": [0.39, 0.41, 9.6, 10.3, 10.8], "RPBE": [0.35, 0.37, 9.9, 10.5, 11.0], "bonds_at_the_saddle": "Si–H 2.37 Å", "log10_prefactor": 13.8}, {"step": "SiH2* → SiH* + H*", "times": "2", "rev-vdW-DF2": [0.03, 0.34, 10.3, 10.8, 11.2], "r²SCAN+rVV10": [0.02, 0.41, 9.5, 10.2, 10.7], "optB88-vdW": [0.06, 0.37, 9.9, 10.5, 10.9], "RPBE": [-0.06, 0.3, 10.6, 11.1, 11.5], "bonds_at_the_saddle": "Si–H 2.30 Å", "log10_prefactor": 13.8}, {"step": "SiH* → Si* + H*", "times": "2", "rev-vdW-DF2": [-0.02, 0.22, 11.4, 11.7, 12.0], "r²SCAN+rVV10": [0.17, 0.29, 10.7, 11.1, 11.5], "optB88-vdW": [0.01, 0.29, 10.7, 11.2, 11.5], "RPBE": [-0.05, 0.37, 9.9, 10.5, 10.9], "bonds_at_the_saddle": "Si–H 1.91 Å", "log10_prefactor": 13.7}, {"step": "cyclo[CCCHCHCH]* + H* → cyclo[CCHCHCHCH]*", "times": "1/3", "rev-vdW-DF2": [-0.2, 0.56, 7.6, 8.6, 9.4], "r²SCAN+rVV10": [-0.19, 0.64, 6.7, 7.9, 8.8], "optB88-vdW": [-0.21, 0.58, 7.4, 8.4, 9.2], "RPBE": [-0.29, 0.52, 8.0, 9.0, 9.7], "bonds_at_the_saddle": "C–H 1.85 Å", "log10_prefactor": 13.6}, {"step": "cyclo[CCHCHCHCH]* + H* → (Cp)*", "times": "1/3", "rev-vdW-DF2": [-0.65, 0.37, 9.1, 9.8, 10.3], "r²SCAN+rVV10": [-0.5, 0.36, 9.2, 9.9, 10.4], "optB88-vdW": [-0.74, 0.37, 9.2, 9.9, 10.4], "RPBE": [-0.62, 0.44, 8.4, 9.2, 9.8], "bonds_at_the_saddle": "C–H 1.82 Å", "log10_prefactor": 13.1}, {"step": "(Cp)* + H* → CpH*", "times": "1/3", "rev-vdW-DF2": [-0.37, 0.68, 5.1, 6.4, 7.3], "r²SCAN+rVV10": [-0.43, 0.64, 5.4, 6.7, 7.5], "optB88-vdW": [-0.43, 0.73, 4.6, 5.9, 6.9], "RPBE": [-0.46, 0.71, 4.7, 6.1, 7.0], "bonds_at_the_saddle": "C–H 1.59 Å", "log10_prefactor": 12.3}, {"step": "CpH* → CpH(g)", "times": "1/3", "values": "as above"}, {"step": "2 H* → H2*", "times": "7/2", "rev-vdW-DF2": [-0.04, 0.4, 9.3, 10.1, 10.7], "r²SCAN+rVV10": [-0.05, 0.37, 9.7, 10.4, 10.9], "optB88-vdW": [-0.09, 0.4, 9.4, 10.2, 10.7], "RPBE": [-0.01, 0.47, 8.7, 9.6, 10.2], "bonds_at_the_saddle": "H–H 1.59 Å", "log10_prefactor": 13.7}, {"step": "H2* → H2(g)", "times": "7/2", "rev-vdW-DF2": [0.58, 0.58, 9.0, 9.9, 10.6], "r²SCAN+rVV10": [0.73, 0.73, 7.4, 8.6, 9.5], "optB88-vdW": [0.52, 0.52, 9.7, 10.5, 11.1], "RPBE": [0.37, 0.37, 11.2, 11.7, 12.1], "log10_prefactor": 15.0}]}]}, "competing_reactions": {"fastest_steps_of_each_reactant_and_ligand": {"NiCp(NO)*": [{"step": "NiCp(NO)* → Ni(Cp)* + NO*", "rev-vdW-DF2": [0.0, 0.61, 7.7, 8.8, 9.5], "r²SCAN+rVV10": [-0.01, 0.67, 7.0, 8.2, 9.1], "optB88-vdW": [0.02, 0.6, 7.7, 8.8, 9.6], "RPBE": [-0.16, 0.44, 9.4, 10.2, 10.8], "bonds_at_the_saddle": "Ni–N 3.31 Å", "log10_prefactor": 14.1}, {"step": "NiCp(NO)* + H* → Ni(NO)* + CpH*", "values": "as above"}, {"step": "NiCp(NO)* → Ni(cyclo[CCHCHCHCH])(NO)* + H*", "values": "as above"}, {"step": "NiCp(NO)* → NiCp(NO)(g)", "rev-vdW-DF2": [2.93, 2.93, -13.4, -8.0, -4.2], "r²SCAN+rVV10": [3.27, 3.27, -16.9, -10.9, -6.7], "optB88-vdW": [2.87, 2.87, -12.7, -7.4, -3.8], "RPBE": [1.34, 1.34, 3.6, 6.1, 7.7], "log10_prefactor": 17.8}], "SiH4*": [{"step": "SiH4* → SiH3* + H*", "values": "as above"}, {"step": "SiH4* → SiH4(g)", "rev-vdW-DF2": [1.7, 1.7, -2.0, 1.0, 3.2], "r²SCAN+rVV10": [2.01, 2.01, -5.3, -1.7, 0.8], "optB88-vdW": [1.55, 1.55, -0.4, 2.4, 4.3], "RPBE": [1.1, 1.1, 4.4, 6.3, 7.6], "log10_prefactor": 16.0}], "H2*": [{"step": "H2* → 2 H*", "rev-vdW-DF2": [0.04, 0.44, 9.3, 10.0, 10.5], "r²SCAN+rVV10": [0.05, 0.41, 9.6, 10.2, 10.7], "optB88-vdW": [0.09, 0.48, 8.9, 9.6, 10.2], "RPBE": [0.01, 0.48, 8.9, 9.7, 10.2], "bonds_at_the_saddle": "H–H 1.59 Å", "log10_prefactor": 13.9}, {"step": "H2* → H2(g)", "values": "as above"}], "(Cp)*": [{"step": "(Cp)* → cyclo[CCHCHCHCH]* + H*", "rev-vdW-DF2": [0.65, 1.02, 2.5, 4.3, 5.6], "r²SCAN+rVV10": [0.5, 0.87, 4.2, 5.7, 6.7], "optB88-vdW": [0.74, 1.11, 1.6, 3.5, 4.9], "RPBE": [0.62, 1.07, 2.0, 3.9, 5.2], "bonds_at_the_saddle": "C–H 1.82 Å", "log10_prefactor": 13.3}, {"step": "(Cp)* → CHCHCHCHCH*", "rev-vdW-DF2": [0.86, 1.07, 1.0, 2.9, 4.3], "r²SCAN+rVV10": [0.86, 1.11, 0.6, 2.6, 4.0], "optB88-vdW": [0.87, 1.1, 0.7, 2.7, 4.1], "RPBE": [0.92, 1.13, 0.4, 2.4, 3.9], "bonds_at_the_saddle": "C–C 2.09 Å", "log10_prefactor": 12.4}], "NO*": [{"step": "NO* → N* + O*", "rev-vdW-DF2": [-1.4, 1.03, 1.5, 3.3, 4.6], "r²SCAN+rVV10": [-1.7, 0.96, 2.2, 3.9, 5.1], "optB88-vdW": [-1.48, 1.02, 1.5, 3.3, 4.6], "RPBE": [-0.91, 1.37, -2.2, 0.3, 2.0], "bonds_at_the_saddle": "N–O 1.53 Å", "log10_prefactor": 12.3}, {"step": "NO* → NO(g)", "values": "as above"}]}, "the_precursor_alone": {"about": "One dose and purge of the precursor on the clean face at 400 °C, in rev-vdW-DF2's simulation.", "gases_given_off_less_taken_up_per_nm2": {"NiCp(NO)(g)": -6.5, "NO(g)": 6.3, "H2(g)": 2.7, "CpH(g)": 2.2, "N2(g)": 0.1, "C2H2(g)": 0.0059}, "left_on_each_nm2": {"cyclo[CCCHCHCH]*": 3.5, "Ni*": 3.3, "cyclo[CH(Si)CHCHCHCH]*": 0.51, "CHCHC*": 0.23, "C2*": 0.22, "O*": 0.2}, "one_of_its_routes": "NiCp(NO)(g) → Ni* + 2/3 CpH(g) + 1/3 cyclo[CCCHCHCH]* + NO(g)", "steps": [{"step": "NiCp(NO)(g) → NiCp(NO)*", "values": "as above"}, {"step": "NiCp(NO)* → Ni(Cp)* + NO*", "times": "1/3", "values": "as above"}, {"step": "Ni(Cp)* → Ni(cyclo[CCHCHCHCH])* + H*", "times": "1/3", "rev-vdW-DF2": [0.58, 0.79, 6.1, 7.2, 8.1], "r²SCAN+rVV10": [0.54, 0.74, 6.5, 7.6, 8.4], "optB88-vdW": [0.72, 0.96, 4.2, 5.8, 6.8], "RPBE": [0.68, 0.96, 4.2, 5.7, 6.8], "bonds_at_the_saddle": "C–H 1.91 Å", "log10_prefactor": 14.2}, {"step": "Ni(cyclo[CCHCHCHCH])* → Ni* + cyclo[CCHCHCHCH]*", "times": "1/3", "rev-vdW-DF2": [0.41, 0.71, 4.7, 6.1, 7.0], "r²SCAN+rVV10": [0.43, 0.78, 4.0, 5.4, 6.5], "optB88-vdW": [0.34, 0.64, 5.4, 6.7, 7.5], "RPBE": [0.25, 0.64, 5.5, 6.7, 7.6], "bonds_at_the_saddle": "Ni–C 3.31 Å", "log10_prefactor": 12.3}, {"step": "cyclo[CCHCHCHCH]* → cyclo[CCCHCHCH]* + H*", "times": "1/3", "values": "as above"}, {"step": "NiCp(NO)* + H* → Ni(NO)* + CpH*", "times": "2/3", "values": "as above"}, {"step": "CpH* → CpH(g)", "times": "2/3", "values": "as above"}, {"step": "Ni(NO)* → Ni* + NO*", "times": "2/3", "values": "as above"}, {"step": "NO* → NO(g)", "values": "as above"}]}, "by_thermodynamics": {"about": "Each reactant's most favourable overall reaction by itself or with the film, whatever its rate, among the calculated solids and this network's gases, by rev-vdW-DF2's free energy at 300 °C.", "NiCp(NO)": {"reaction": "29/4 Ni2Si(s) + NiCp(NO)(g) → 1/2 Ni31Si12(s) + 1/4 Si3N4(s) + 1/2 SiO2(s) + 15/4 C(s) + 5/4 CH4(g)", "electronic energy, and free energy at 200, 300 and 400 °C with each gas at 1 bar, in eV": {"rev-vdW-DF2": [-7.29, -7.07, -7.02, -6.96], "r²SCAN+rVV10": [-7.96, -7.74, -7.69, -7.63], "optB88-vdW": [-7.83, -7.61, -7.56, -7.5], "RPBE": [-5.77, -5.54, -5.49, -5.44]}, "agreement": "The functionals agree on the sign at 300 °C, where they differ by up to 2.20 eV, or 32% of its mean size."}, "SiH4": {"reaction": "Ni2Si(s) + SiH4(g) → 2 NiSi(s) + 2 H2(g)", "electronic energy, and free energy at 200, 300 and 400 °C with each gas at 1 bar, in eV": {"rev-vdW-DF2": [-0.6, -1.09, -1.18, -1.27], "r²SCAN+rVV10": [-0.51, -1.0, -1.09, -1.19], "optB88-vdW": [-0.48, -0.97, -1.06, -1.16], "RPBE": [-0.32, -0.81, -0.9, -0.99]}, "agreement": "The functionals agree on the sign at 300 °C, where they differ by up to 0.28 eV, or 26% of its mean size."}, "H2": "none"}, "decomposition_in_the_gas": {"method": "Single points in Gaussian bases in our DFT code, on PBE0-D3(BJ) structures, for the single steps that a search with the learned potential OrbMol-v2 found likeliest. Saddles have transition-state theory's rates, and bonds that break without one a ceiling, from rejoining at every collision. The rates are for 10 Pa of the vapour in 100 Pa of N2, and are forward ones alone, so less is lost where the products rejoin. Surfaces, chains and routes of several steps aren't counted, and can be far faster. Against 5 measured rates of silanes' and aluminium alkyls' eliminations at high pressure, the rates were off by a mean factor of 18.1 in ωB97M-V, 19.8 in PBE0-D3(BJ) and 86.0 in r²SCAN-D4. As free-energy barriers, in ωB97M-V, 8 differences between them of over 0.2 eV (0.68 on average) were 29% off, and 100% had the right sign. So ωB97M-V missed our pass mark (tenfold, with differences under 50% off and 85% right in sign). No transition metal's rate was checked, nor the slowing at low pressure. These rates aren't in the simulation.", "NiCp(NO)": {"fastest_at_400_°C": "NiCp(NO) → NiCp + NO", "doubts": ["Some of these results are doubtful; see the notes after them."], "log10 of a ceiling on the calculated channels' forward rate per second at 200, 300 and 400 °C": {"ωB97M-V": [-5.5, -1.3, 1.3], "PBE0-D3(BJ)": [-10.2, -5.0, -1.4], "r²SCAN-D4": [-22.2, -14.8, -9.7], "ωB97M(2)": [-17.9, -11.3, -6.7], "CCSD(T)": [-17.3, -10.8, -6.3]}, "notes_on_the_results": {"doubts": ["ωB97M-V's energy of NiCp(NO) → NiCp + NO is 108 kJ/mol below CCSD(T)'s 351 (both electronic), so the main value is unsure."]}}, "SiH4": {"fastest_at_400_°C": "SiH4 → SiH2 + H2", "doubts": ["This molecule is one of the check's. At 837 °C and high pressure, ωB97M-V's rate for single molecules is 7.4 times too slow."], "log10 of the calculated channels' forward rate per second at 200, 300 and 400 °C": {"ωB97M-V": [-13.9, -9.4, -6.3], "PBE0-D3(BJ)": [-14.8, -10.2, -6.9], "r²SCAN-D4": [-15.2, -10.5, -7.2], "ωB97M(2)": [-14.9, -10.2, -7.0], "CCSD(T)": [-14.4, -9.8, -6.7]}}, "H2": {"fastest_at_400_°C": "H2 → 2 H", "log10 of a ceiling on the calculated channels' forward rate per second at 200, 300 and 400 °C": {"ωB97M-V": [-39.8, -31.6, -25.8], "PBE0-D3(BJ)": [-38.0, -30.1, -24.5], "r²SCAN-D4": [-39.4, -31.3, -25.6], "ωB97M(2)": [-39.8, -31.6, -25.8], "CCSD(T)": [-40.2, -31.9, -26.1]}}}}, "simulated_growth": {"about": "Simulated every 25 °C. Growth is the metal's atoms a nm² in the last cycle, and counts from 0.15. It's unlimited, as in chemical vapour deposition, if it's over 30 or if a dose of the precursor by itself still deposits over a quarter as much after 200 to 1,900 s of it, on the shared steps, which lack any traps or routes that this cycle's add. That deposit may then still be changing, by tenfold or more. What one reactant deposits otherwise is named at about that share, and etching is a net loss of the metal. Such rates assume an endless supply of gas. Self-limited growth needn't be saturated, since the cycle may clear the residues that stop a reactant by itself. A window is where growth is self-limited, the metal's share of the deposit is within 9 at.% of the film's, the precursor doesn't go on depositing with its residues, and no foreign solid is named. One is named only if it's favoured at the end of every dose (in unlimited growth, of the precursor's), among the elements and the incomplete set of compounds, nearly all binary, that were calculated. The face also has to hold over one atom a nm² of each of its foreign elements, even if only in whole ligands, so a solid may be favoured within a window too. Of several, the one that gains most for each of its atoms is named, though another may be more stable. Wherever growth passed those tests as self-limited, up to five cycles were also run with the precursor's dose 100 times as long, and likewise with that of any co-reactant with Al or Zn. The precursor's part of a deposit is its metal, and that co-reactant's is all the rest. Unless that part was then under 4.5 atoms a nm², or under 7.5 times the usual growth, whole runs followed with the dose 10 and 100 times as long, and one that swings gives its mean. A rise from one length to the next is steep if each usual dose's length adds over 0.15 atoms a nm², and over a quarter of the usual growth. Growth doesn't count as self-limited where that part passes 45 atoms a nm² (80 for the precursor on a metal, with a co-reactant of Si or B, or with one of Al or Zn where the precursor alone deposits under 0.15) with or after a steep rise, even if it then levels off. Where the hundredfold dose gave under 45, but over 13.5 and over 22.5 times the usual growth, a dose 1,000 times as long was run too, which counts only if its own rise is steep. All those runs start from the clean face, which a longer dose can poison sooner, so a rise can be missed. The amounts are given up to 400 °C, and not for the further runs. All four functionals put every checked deposition from a halide, a carbonyl or RuO4 too far uphill, by about half of its enthalpy's mean size, so a lack of growth, or etching, may be false even where they agree.", "doubt": "As the precursor lands, a ligand already lets go of much of its hold on the metal, so its binding includes that, and its first barriers aren't those of the whole molecule. Whether a search finds such a form is partly chance, and can make similar precursors' binding differ by over 2 eV. The precursor's carbon has no sink in the model's main runs, so any that stays shuts the face, and limits the growth by assumption. A lack of deposition by the precursor alone, or a window's upper end, is therefore no sign that it's stable. In the other limit, if its carbon can also become graphite with no barrier, which may be too easy, the precursor alone first goes on depositing at 475 °C in rev-vdW-DF2. Only bare C atoms and chains become graphite, so any other fragments can jam the face, and delay that by over 100 K. Near or below the simulated amounts of Si*, DFT's layers rebuild the face or react, so their saturation is unsure, and a real face may go on reacting.", "rev-vdW-DF2": {"outcomes": {"50 °C": "self-limited growth, off the film's composition, with solid Si3N4 favoured", "75 to 125 °C": "self-limited growth, off the film's composition, with solid SiO2 favoured", "150 to 250 °C": "self-limited growth, off the film's composition", "275 to 325 °C": "self-limited growth, off the film's composition, with solid SiC favoured", "350 to 650 °C": "self-limited growth, off the film's composition"}, "°C": [100, 150, 200, 250, 300, 350, 400], "Ni in a cycle": [2.2, 3.3, 7.0, 6.3, 6.8, 5.5, 4.5], "Si in a cycle": [4.3, 6.7, 14, 13, 14, 11, 9.0], "Ni from the precursor alone, with no sink for its carbon": [0.015, 0.015, 0, 0, 0, 0, 0], "Ni from the precursor alone, if its residues can form solids, and its carbon graphite, with no barrier": [0.015, 0.015, 0, 0, 0, 0, 0.02], "C left in broken ligands by its first dose": [0.98, 4.1, 9.4, 19, 20, 22, 21]}, "r²SCAN+rVV10": {"outcomes": {"50 to 75 °C": "self-limited growth, off the film's composition, with solid Si3N4 favoured", "100 to 150 °C": "self-limited growth, off the film's composition, with solid SiO2 favoured", "175 to 225 °C": "self-limited growth, off the film's composition", "250 to 325 °C": "self-limited growth, off the film's composition, with solid SiC favoured", "350 to 650 °C": "self-limited growth, off the film's composition"}, "°C": [100, 150, 200, 250, 300, 350, 400], "Ni in a cycle": [2.3, 3.3, 7.4, 7.0, 6.9, 8.4, 6.5], "Si in a cycle": [4.6, 6.7, 15, 14, 14, 17, 13], "Ni from the precursor alone, with no sink for its carbon": [0.0093, 0.027, 0, 0, 0, 0, 0], "Ni from the precursor alone, if its residues can form solids, and its carbon graphite, with no barrier": [0.0093, 0.027, 0, 0, 0, 0, 0.0099], "C left in broken ligands by its first dose": [0.25, 1.7, 10, 19, 20, 20, 20]}, "optB88-vdW": {"outcomes": {"50 to 75 °C": "self-limited growth, off the film's composition, with solid Si3N4 favoured", "100 to 125 °C": "self-limited growth, off the film's composition, with solid SiO2 favoured", "150 to 275 °C": "self-limited growth, off the film's composition", "300 °C": "self-limited growth, off the film's composition, with solid SiC favoured", "325 to 650 °C": "self-limited growth, off the film's composition"}, "°C": [100, 150, 200, 250, 300, 350, 400], "Ni in a cycle": [1.9, 2.7, 6.0, 6.0, 6.1, 5.3, 4.5], "Si in a cycle": [3.7, 5.4, 12, 12, 12, 11, 8.9], "Ni from the precursor alone, with no sink for its carbon": [0, 0.025, 0, 0, 0, 0, 0], "Ni from the precursor alone, if its residues can form solids, and its carbon graphite, with no barrier": [0, 0.025, 0, 0, 0, 0, 0.017], "C left in broken ligands by its first dose": [1.8, 4.6, 6.3, 18, 22, 21, 21]}, "RPBE": {"outcomes": {"50 to 100 °C": "no growth of Ni2Si, with solid Si3N4 favoured", "125 °C": "self-limited growth, off the film's composition, with solid Si3N4 favoured", "150 to 650 °C": "self-limited growth, off the film's composition"}, "°C": [100, 150, 200, 250, 300, 350, 400], "Ni in a cycle": [0.12, 1.9, 2.2, 2.1, 2.1, 2.1, 2.2], "Si in a cycle": [0.23, 3.9, 4.3, 4.3, 4.3, 4.3, 4.3], "Ni from the precursor alone, with no sink for its carbon": [0, 0, 0, 0, 0, 0, 0], "Ni from the precursor alone, if its residues can form solids, and its carbon graphite, with no barrier": [0, 0, 0, 0, 0, 0.0056, 0], "C left in broken ligands by its first dose": [1.3, 5.0, 7.8, 10, 11, 11, 11], "at_100_°C_where_the_cycles_give_no_growth": {"left_on_each_nm2": {"Si*": 15, "NO*": 3.6}, "most_limiting_step": "NO* → NO(g), in the dose and purge of NiCp(NO). Its barrier on the bare face is 1.77 eV. Made ten times faster both ways, it raises the growth a few cycles later from 0.12 to 0.47, the most of 9 tried that pile up no residue. Over the last 20 of 200 more cycles the mean growth is 0.48 with that haste, and 0.12 without."}}, "rev-vdW-DF2, if every adsorbate crowds every other": {"50 to 500 °C": "no growth of Ni2Si", "525 to 650 °C": "no growth of Ni2Si; the precursor by itself deposits more if its residues can form Ni3C (which is unstable to its elements at 300 °C, and so stands for an impure film)"}}, "one_simulated_cycle": {"about": "Cycle 7 of rev-vdW-DF2's simulation at 225 °C, on each nm². Only the largest amounts are given.", "doses": [{"dose": "NiCp(NO)", "gases_given_off_less_taken_up": {"NiCp(NO)(g)": -6.7, "NO(g)": 6.7, "CpH(g)": 2.4, "H2(g)": 0.72}, "left_after_its_purge": {"cyclo[CCCHCHCH]*": 3.8, "cyclo[CH(Si)CHCHCHCH]*": 2.4, "Si*": 1.9}, "change_in_solids": {"NiSi2(s)": 4.5, "NiSi(s)": 2.1}}, {"dose": "SiH4", "gases_given_off_less_taken_up": {"H2(g)": 24, "SiH4(g)": -13, "CpH(g)": 3.5}, "left_after_its_purge": {"Si*": 16, "cyclo[CCCHCHCH]*": 2.7}, "change_in_solids": {"NiSi2(s)": 2.1, "NiSi(s)": -2.1}}, {"dose": "H2", "gases_given_off_less_taken_up": {"H2(g)": -1.3, "CpH(g)": 0.8, "cyclo[CH2CH2CH2CHCH](g)": 0.024}, "left_after_its_purge": {"Si*": 16, "cyclo[CCCHCHCH]*": 1.9}, "change_in_solids": {}}]}, "simulated_window_up_to_400_°C": {"rev-vdW-DF2": "none", "r²SCAN+rVV10": "none", "optB88-vdW": "none", "RPBE": "none", "agreement": "No functional has one.", "rev-vdW-DF2, if every adsorbate crowds every other": "none", "self-limited growth, without the window's other conditions": {"rev-vdW-DF2": "50 to 400 °C", "r²SCAN+rVV10": "50 to 400 °C", "optB88-vdW": "50 to 400 °C", "RPBE": "125 to 400 °C"}}}